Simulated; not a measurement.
{"formula": "SrCa2In2Ge", "space_group": "Cmcm", "property": "Bader charges", "method": {"name": "r²SCAN, with Bader's analysis of the density", "program": "our DFT code", "known_error": "In our tests on over 100 crystals, our DFT code's and VASP's mean charges of an element differed by 0.01 e in the median, and by about 0.3 e at most, in perchlorates, where our DFT code's match a calculation with all the electrons."}, "notes": ["A Bader charge is not an oxidation state: in a salt it's usually smaller, and in an alloy it also counts how the atoms share the space.", "Our own script averages the atoms' charges, and gives any maximum of the density on a bond between two like atoms of a non-metal or metalloid to those atoms.", "Electrons between the atoms, as in an electride, count as an atom's unless the density has a maximum there."], "structure": {"cell": {"a": 4.571, "b": 11.782, "c": 13.56}, "sites": [["Sr", "4c", 0, 0.1554, 0.25], ["Ca", "8f", 0, 0.131, 0.5965], ["In", "8f", 0, 0.4198, 0.5823], ["Ge", "4c", 0, 0.4367, 0.25]], "relaxed_in": "r²SCAN", "starting_structure": "a calculated one from the Materials Project"}, "values": {"mean_charges_e": {"Sr": 1.31, "Ca": 1.37, "In": -1.17, "Ge": -1.7}, "mean_basin_volumes_Å3": {"Sr": 21.7, "Ca": 16.8, "In": 43.5, "Ge": 40.3}}, "ground_state": {"method": "r²SCAN", "program": "our DFT code", "energy_above_hull_meV_per_atom": 60, "magnetic_order": "none"}, "run_times": {"this_property": ["Our DFT code, r²SCAN single point with Bader charges (12 atoms, 288 k-points): 15 s on 16 vCPUs (AMD EPYC)."]}}